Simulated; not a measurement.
{"formula": "NiPt5", "space_group": "Cmmm", "property": "electric field gradients and quadrupole couplings", "method": {"name": "r²SCAN", "program": "our DFT code", "known_error": "In our tests on 74 crystals, none a known magnet or with a U, 83 quadrupole couplings lay typically 10% from the measured ones, but small ones can be far off, and in four salts with nearly degenerate d orbitals Fe's Mössbauer splittings were mostly 1.6 to 3 times too large."}, "notes": ["The gradients are for atoms at rest. Vzz is the tensor's principal value of largest size. A coupling is the size of eQVzz/h, for the isotope's tabulated quadrupole moment Q (Stone, IAEA, INDC(NDS)-0833, 2021). A site's number counts its element's sites in the structure's order. The gradients are calculated with harder PAW data than usual, which can change the gradients at elements other than Pt by about a tenth.", "Spin–orbit coupling is left out, which can move the gradients at and beside Pt. In our tests it moved some heavy elements' by next to nothing, and Bi's in Bi₂Se₃ by over half.", "The gradient at Ni is less sure than the known error says. In our repeats of gradients over 0.3 × 10²¹ V/m² that passed our other checks, our DFT code's and VASP's sizes differed by over a quarter at 17 of 48 sites of Ni and 12 of 44 of Ir, against 4% of all others.", "The gradients are those of the magnetic state, whose order, uneven filling of the orbitals or slight distortion can give a site a gradient or an asymmetry that the structure's symmetry forbids. Where it makes a site's atoms differ, the largest is given. An NQR line leaves out the hyperfine field of that order, which would split it.", "The remaining notes are on the crystal's structure and ground state.", "r²SCAN can give a metal moments that are too large, or that the real one lacks, and can choose the wrong order."], "caution": "Some of these results are doubtful; see the notes after them.", "values": {"sites": {"Ni": {"Vzz_1e21_V_per_m2": -7.46, "asymmetry": 0.34, "isotope": "61Ni", "quadrupole_coupling_size_MHz": 29.2, "highest_NQR_line_MHz": 14.9}}}, "structure": {"cell": {"a": 3.875, "b": 11.663, "c": 3.906}, "sites": [["Ni", "2a", 0, 0, 0], ["Pt", "2c", 0.5, 0, 0.5], ["Pt", "4i", 0, 0.3403, 0], ["Pt", "4j", 0, 0.1653, 0.5]], "relaxed_in": "r²SCAN", "starting_structure": "a calculated one from the Alexandria database"}, "ground_state": {"method": "r²SCAN", "program": "our DFT code", "energy_above_hull_meV_per_atom": 0, "magnetic_order": "ferromagnetic", "kind_of_order_is_decided_in_this_method": false}, "notes_on_the_results": {"notes": ["At Pt1, a coarser mesh of k-points changes the gradient by 21%.", "At Pt2, a coarser mesh of k-points changes the gradient by 20%.", "At Pt3, a coarser mesh of k-points changes the gradient by 21%.", "The gradient at Pt1, Pt2 and Pt3 is what is left of large parts that cancel. In our repeats of gradients over 0.3 × 10²¹ V/m² that passed our other checks, our DFT code's and VASP's sizes differed by over a quarter at 3 of 36 sites of Pd and 12 of 55 of Pt.", "At Ni, a coarser mesh of k-points may change the gradient by up to a quarter, or by 0.04 × 10²¹ V/m² where it is small.", "The remaining notes are on the crystal's structure and ground state.", "A distortion to a lower symmetry strains the crystal by up to 0.3% and shifts atoms by up to 0.02 Å, which is averaged out in the structure that is given.", "Spin–orbit coupling takes the ground state's density of states at the Fermi level from 1.03 to 1.34 per eV per atom. So large a change may come from a sharp peak, and is then unreliable."]}, "run_times": {"this_property": ["Our DFT code, r²SCAN single point with electric field gradients, 2 runs (12 atoms, spin-polarised, 800 eV cutoff): 2.6 min (486 k-points) and 5.7 min (1,152 k-points) on 16 vCPUs (AMD EPYC).", "Our DFT code, r²SCAN single point (12 atoms, 486 k-points, spin-polarised): 1.7 min on 16 vCPUs (AMD EPYC).", "Together these used 2.7 vCPU-hours."]}}